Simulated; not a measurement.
{"material": "NiSb₂ on InGaP₂(001)", "family": "metallic compounds on III–V and II–VI semiconductors", "design": {"semiconductor": "InGaP2", "face": "(001)", "contact": "NiSb2"}, "name": "NiSb₂ on InGaP₂(001)", "semiconductor": "InGaP2", "semiconductor_face": "(001)", "contact": "NiSb2", "contact_structure": "relaxed from COD 9012553", "contact_space_group": "Pnnm", "spin": "none, so any magnetic order is left out", "terminating_element": null, "segregated_element": null, "method": "Periodic cells of alternating semiconductor and contact, each with two interfaces and its own orientation of the contact, which takes the strain. The learned potential PET-MAD chose each cell's endings and arrangement. Our DFT code then relaxed all but the semiconductor's middle in r²SCAN (PAW, 480 eV). A barrier joins r²SCAN's Fermi level to the bulk's HSE06 band edges through the electrostatic potential in that middle, with spin–orbit coupling in the valence edge. It and the interface energy are means of the cell's two interfaces. The interface energy is against the bulk semiconductor and the strained contact, whose strain energy is the learned potential's, at the chemical potentials given, which are in the middle of any range that is left free, and against the pure element for any added atoms. That with no reservoir has each cell at the potentials that favour it least, of those that the two crystals allow with the difference between the two mixed elements held as given. A relaxation has settled once its forces are under 0.12 eV/Å and the next step promises under 0.03 eV, or once they are under 0.35 eV/Å and two steps have gained under 0.03 eV.", "check_against_measurements": {"summary": "This method failed its comparison with measurements on such contacts. Against 47 published barriers of cleanly laid contacts on III–V crystals, nearly all pure metals and two on an antimony-covered face, it was 0.30 eV off (root mean square), and 0.19 eV too low on average. The difference between two contacts on one crystal was 0.22 eV off, which is worse than the 0.17 eV of predicting none, though the difference between two semiconductors under one metal did beat that. These compounds, the ordered alloys and interface energies are unchecked. So these values are this method's, and aren't known to be a real contact's.", "properties": {}}, "notes": ["every interface is clean and at 0 K; the search lets the outer 3 to 4 Å of each crystal mix, which for a reactive metal can take up most or all of the contact, as that may be only 11 Å thick", "the search is short and can miss the lowest arrangement, and the barriers have no image lowering or band bending", "the k-mesh is shifted to leave out the zone's centre, so states at a band's very edge aren't sampled; a negative barrier means that the Fermi level lies in the band, and its size is rough", "VASP supplied the band edges' small steps from the k-mesh to the true extrema, and the spin–orbit shift", "the two mixed elements' chemical potentials differ as the energies of formation of InP and GaP do, or as nearly as the contact allows", "InGaP₂ is an ordered crystal, which stands for the alloy with equal parts"], "caution": "Some of these results are doubtful; see the notes after them.", "electron_barrier_eV": 1.04, "hole_barrier_eV": 0.7, "hse06_band_gap_eV": 1.73, "interface_energy_J_per_m2": 0.71, "interface_energy_with_no_reservoir_J_per_m2": 0.81, "values_are": "means over the cells", "cells_without_a_result": 0, "barrier_standard_error_eV": 0.1, "barrier_standard_error_is": "from the 0.14 eV by which such a contact's cells usually scatter", "chemical_potentials_against_the_elements_eV": {"In": -0.35, "Ga": -0.64, "P": -0.35, "Ni": -0.29, "Sb": -0.15}, "cells": [{"contact_face": "(110)", "contact_strains_percent": [3.4, -2.1], "area_angstrom2": 64.1, "formula": "Ga16In20Ni16P36Sb28", "electron_barrier_eV": 1.04, "hole_barrier_eV": 0.7, "interface_energy_J_per_m2": 0.6, "rough_electron_barriers_at_the_semiconductors_upper_and_lower_faces_from_the_field_in_its_middle_eV": [1.11, 0.96], "k_mesh": [4, 4, 1], "largest_force_eV_per_angstrom": 0.089, "relaxation_settled": true, "thickest_mixed_layer_angstrom": 0.0, "contact_atoms": 44, "contact_atoms_over_3.6_angstrom_from_the_semiconductors": 28, "structure_from_the_learned_potential": {"lattice_angstrom": [[8.004, 0.0, 0.0], [0.0, 8.004, 0.0], [3.999, 0.099, 40.293]], "species": ["Sb", "Sb", "Sb", "Sb", "Sb", "Sb", "Ni", "Ni", "Ni", "Ni", "Sb", "Sb", "P", "P", "P", "P", "In", "In", "In", "In", "P", "P", "P", "P", "Ga", "Ga", "Ga", "Ga", "P", "P", "P", "P", "In", "In", "In", "In", "P", "P", "P", "P", "Ga", "Ga", "Ga", "Ga", "P", "P", "P", "P", "In", "In", "In", "In", "P", "P", "P", "P", "Ga", "Ga", "Ga", "Ga", "P", "P", "P", "P", "In", "In", "In", "In", "P", "P", "P", "P", "Ga", "Ga", "Ga", "Ga", "P", "P", "P", "P", "In", "In", "In", "In", "Sb", "Sb", "Ni", "Ni", "Ni", "Ni", "Sb", "Sb", "Sb", "Sb", "Sb", "Sb", "Sb", "Sb", "Ni", "Ni", "Ni", "Ni", "Sb", "Sb", "Sb", "Sb", "Sb", "Sb", "Sb", "Sb", "Ni", "Ni", "Ni", "Ni", "Sb", "Sb"], "cartesian_positions_angstrom": [[6.0, 4.689, -15.644], [1.998, 4.689, -15.644], [6.003, 7.458, -14.738], [2.001, 7.458, -14.738], [-0.002, 2.054, -13.798], [4.0, 2.054, -13.798], [6.002, 3.618, -13.399], [2.0, 3.618, -13.399], [4.005, 7.667, -12.977], [0.004, 7.667, -12.977], [-0.001, 5.115, -12.749], [4.001, 5.115, -12.749], [6.009, 7.937, -11.678], [2.007, 7.937, -11.678], [5.999, 4.063, -11.244], [1.997, 4.063, -11.244], [6.004, 1.834, -9.952], [2.002, 1.834, -9.953], [2.004, 6.206, -9.817], [6.006, 6.206, -9.817], [4.003, 1.972, -8.374], [0.001, 1.972, -8.373], [0.002, 6.03, -8.288], [4.004, 6.03, -8.288], [0.003, 0.017, -6.996], [0.003, 3.985, -7.048], [4.005, 8.021, -6.996], [4.005, 3.985, -7.048], [6.006, 0.008, -5.702], [6.006, 3.993, -5.733], [2.004, 8.012, -5.702], [2.004, 3.993, -5.733], [6.003, 6.003, -4.164], [6.003, 2.001, -4.164], [2.001, 6.003, -4.164], [2.001, 2.001, -4.164], [8.004, 6.003, -2.616], [0.0, 2.001, -2.616], [4.002, 6.003, -2.616], [4.002, 2.001, -2.616], [0.0, 0.0, -1.308], [0.0, 4.002, -1.308], [4.002, 8.004, -1.308], [4.002, 4.002, -1.308], [6.003, 0.0, 0.0], [6.003, 4.002, 0.0], [2.001, 8.004, 0.0], [2.001, 4.002, 0.0], [6.003, 6.003, 1.549], [6.003, 2.001, 1.549], [2.001, 6.003, 1.549], [2.001, 2.001, 1.549], [8.004, 6.003, 3.098], [0.0, 2.001, 3.098], [4.002, 6.003, 3.098], [4.002, 2.001, 3.098], [0.0, 0.0, 4.406], [0.0, 4.002, 4.406], [4.002, 8.004, 4.406], [4.002, 4.002, 4.406], [6.004, 0.012, 5.718], [6.004, 3.982, 5.7], [2.001, 8.016, 5.718], [2.002, 3.982, 5.7], [1.998, 5.989, 7.23], [6.0, 5.989, 7.23], [1.999, 2.009, 7.296], [6.001, 2.009, 7.296], [3.999, 5.978, 8.767], [-0.004, 5.978, 8.767], [-0.002, 2.01, 8.861], [4.0, 2.01, 8.861], [4.003, 7.95, 10.094], [0.001, 7.95, 10.094], [8.004, 4.041, 10.154], [4.002, 4.041, 10.154], [2.002, 7.878, 11.378], [6.004, 7.878, 11.378], [2.0, 4.123, 11.489], [6.002, 4.123, 11.489], [1.984, 1.961, 12.756], [5.986, 1.961, 12.756], [1.994, 6.061, 13.278], [5.996, 6.061, 13.278], [7.996, 0.768, 14.686], [3.994, 0.768, 14.686], [3.996, 6.291, 15.083], [7.998, 6.291, 15.083], [1.993, 2.251, 15.306], [5.995, 2.251, 15.306], [3.995, 3.838, 15.559], [7.997, 3.838, 15.559], [5.996, 6.443, 16.718], [1.994, 6.443, 16.718], [5.996, 1.194, 17.557], [1.994, 1.194, 17.557], [7.997, 3.874, 18.47], [3.995, 3.874, 18.47], [7.997, 1.415, 19.168], [3.995, 1.415, 19.168], [5.995, 5.409, 19.073], [1.993, 5.409, 19.073], [7.998, 6.94, 19.658], [3.996, 6.94, 19.658], [5.996, 1.59, 20.8], [1.994, 1.59, 20.8], [5.997, 4.376, 21.392], [1.995, 4.376, 21.392], [7.999, 7.036, 22.556], [3.997, 7.036, 22.556], [7.998, 4.569, 23.044], [3.996, 4.569, 23.044], [5.997, 0.551, 23.138], [1.995, 0.551, 23.138], [7.999, 2.097, 23.647], [3.997, 2.097, 23.647]]}, "structure_relaxed_in_r2scan": {"lattice_angstrom": [[8.004, 0.0, 0.0], [0.0, 8.004, 0.0], [3.995, 0.002, 40.326]], "species": ["Sb", "Sb", "Sb", "Sb", "Sb", "Sb", "Ni", "Ni", "Ni", "Ni", "Sb", "Sb", "P", "P", "P", "P", "In", "In", "In", "In", "P", "P", "P", "P", "Ga", "Ga", "Ga", "Ga", "P", "P", "P", "P", "In", "In", "In", "In", "P", "P", "P", "P", "Ga", "Ga", "Ga", "Ga", "P", "P", "P", "P", "In", "In", "In", "In", "P", "P", "P", "P", "Ga", "Ga", "Ga", "Ga", "P", "P", "P", "P", "In", "In", "In", "In", "P", "P", "P", "P", "Ga", "Ga", "Ga", "Ga", "P", "P", "P", "P", "In", "In", "In", "In", "Sb", "Sb", "Ni", "Ni", "Ni", "Ni", "Sb", "Sb", "Sb", "Sb", "Sb", "Sb", "Sb", "Sb", "Ni", "Ni", "Ni", "Ni", "Sb", "Sb", "Sb", "Sb", "Sb", "Sb", "Sb", "Sb", "Ni", "Ni", "Ni", "Ni", "Sb", "Sb"], "cartesian_positions_angstrom": [[6.003, 4.719, -15.639], [2.001, 4.72, -15.639], [6.004, 7.539, -14.793], [2.002, 7.539, -14.793], [0.002, 2.019, -13.839], [4.004, 2.019, -13.839], [6.005, 3.594, -13.416], [2.003, 3.594, -13.416], [4.003, 7.664, -12.971], [0.001, 7.664, -12.971], [0.001, 5.111, -12.78], [4.003, 5.111, -12.78], [6.004, 7.934, -11.667], [2.002, 7.934, -11.667], [6.0, 4.062, -11.248], [1.998, 4.062, -11.248], [6.002, 1.823, -9.957], [2.0, 1.823, -9.957], [2.003, 6.21, -9.824], [6.005, 6.21, -9.824], [4.002, 1.966, -8.378], [-0.0, 1.966, -8.378], [0.001, 6.02, -8.297], [4.004, 6.02, -8.297], [0.0, 0.01, -7.002], [0.001, 3.976, -7.05], [4.003, 8.014, -7.002], [4.003, 3.976, -7.05], [6.004, 0.006, -5.703], [6.004, 3.994, -5.732], [2.002, 8.01, -5.703], [2.002, 3.994, -5.732], [6.003, 6.003, -4.164], [6.003, 2.001, -4.164], [2.001, 6.003, -4.164], [2.001, 2.001, -4.164], [8.004, 6.003, -2.616], [0.0, 2.001, -2.616], [4.002, 6.003, -2.616], [4.002, 2.001, -2.616], [0.0, 0.0, -1.308], [0.0, 4.002, -1.308], [4.002, 8.004, -1.308], [4.002, 4.002, -1.308], [6.003, 0.0, 0.0], [6.003, 4.002, 0.0], [2.001, 8.004, 0.0], [2.001, 4.002, 0.0], [6.003, 6.003, 1.549], [6.003, 2.001, 1.549], [2.001, 6.003, 1.549], [2.001, 2.001, 1.549], [8.004, 6.003, 3.098], [0.0, 2.001, 3.098], [4.002, 6.003, 3.098], [4.002, 2.001, 3.098], [0.0, 0.0, 4.406], [0.0, 4.002, 4.406], [4.002, 8.004, 4.406], [4.002, 4.002, 4.406], [6.003, 0.014, 5.72], [6.003, 3.985, 5.708], [2.001, 8.018, 5.72], [2.001, 3.985, 5.708], [1.999, 5.994, 7.234], [6.001, 5.994, 7.234], [1.999, 2.007, 7.299], [6.001, 2.007, 7.299], [4.0, 5.988, 8.77], [-0.002, 5.989, 8.77], [-0.002, 2.014, 8.861], [4.0, 2.014, 8.861], [4.0, 7.959, 10.1], [-0.002, 7.959, 10.1], [8.002, 4.049, 10.155], [4.0, 4.049, 10.155], [1.999, 7.875, 11.398], [6.001, 7.875, 11.398], [1.999, 4.14, 11.489], [6.001, 4.14, 11.489], [1.995, 1.98, 12.757], [5.997, 1.98, 12.757], [1.996, 6.056, 13.296], [5.998, 6.056, 13.296], [7.998, 0.805, 14.734], [3.996, 0.805, 14.734], [3.997, 6.325, 15.14], [7.999, 6.325, 15.14], [1.996, 2.308, 15.312], [5.998, 2.308, 15.312], [3.997, 3.889, 15.549], [7.999, 3.889, 15.549], [5.997, 6.438, 16.788], [1.995, 6.438, 16.788], [5.997, 1.21, 17.541], [1.995, 1.21, 17.541], [7.998, 3.842, 18.475], [3.996, 3.842, 18.475], [7.998, 1.4, 19.154], [3.996, 1.4, 19.154], [5.997, 5.394, 19.111], [1.995, 5.394, 19.111], [7.998, 6.933, 19.664], [3.996, 6.933, 19.664], [5.997, 1.577, 20.777], [1.995, 1.577, 20.777], [5.998, 4.361, 21.417], [1.996, 4.361, 21.417], [7.998, 7.004, 22.568], [3.996, 7.004, 22.568], [7.998, 4.542, 23.069], [3.996, 4.542, 23.069], [5.997, 0.519, 23.111], [1.995, 0.519, 23.111], [7.998, 2.064, 23.631], [3.996, 2.064, 23.631]]}}, {"contact_face": "(100)", "contact_strains_percent": [3.4, -4.9], "area_angstrom2": 96.1, "formula": "Ga24In26Ni27P52Sb49", "electron_barrier_eV": 1.04, "hole_barrier_eV": 0.7, "interface_energy_J_per_m2": 0.83, "k_mesh": [4, 2, 1], "largest_force_eV_per_angstrom": 0.057, "relaxation_settled": true, "thickest_mixed_layer_angstrom": 1.9, "contact_atoms": 76, "contact_atoms_over_3.6_angstrom_from_the_semiconductors": 51, "structure_from_the_learned_potential": {"lattice_angstrom": [[8.004, 0.0, 0.0], [0.0, 12.006, 0.0], [2.0, -4.345, 41.196]], "species": ["Ni", "Ni", "Ni", "Ni", "Sb", "Sb", "In", "Sb", "Sb", "Sb", "Sb", "Sb", "Ni", "Ni", "Ni", "Ni", "In", "Sb", "P", "P", "P", "P", "P", "P", "In", "In", "In", "In", "In", "In", "P", "P", "P", "P", "P", "P", "Ga", "Ga", "Ga", "Ga", "Ga", "Ga", "P", "P", "P", "P", "P", "P", "In", "In", "In", "In", "In", "In", "P", "P", "P", "P", "P", "P", "Ga", "Ga", "Ga", "Ga", "Ga", "Ga", "P", "P", "P", "P", "P", "P", "In", "In", "In", "In", "In", "In", "P", "P", "P", "P", "P", "P", "Ga", "Ga", "Ga", "Ga", "Ga", "Ga", "P", "P", "P", "P", "P", "P", "In", "In", "In", "In", "In", "In", "P", "P", "P", "P", "P", "P", "Ga", "Ga", "Ga", "Ga", "Ga", "Ga", "P", "P", "P", "P", "Sb", "Ni", "Ni", "Ni", "Sb", "Sb", "Sb", "Sb", "Sb", "Sb", "Sb", "Sb", "Ni", "Ni", "Ni", "Ni", "Sb", "Sb", "Sb", "Sb", "Sb", "Sb", "Sb", "Sb", "Ni", "Ni", "Ni", "Ni", "Sb", "Sb", "Sb", "Sb", "Sb", "Sb", "Sb", "Sb", "Ni", "Ni", "Ni", "Ni", "Sb", "Sb", "Sb", "Sb", "Sb", "Sb", "Sb", "Sb", "Ni", "Ni", "Ni", "Ni", "Sb", "Sb", "Sb", "Sb", "Sb", "Sb", "Sb", "Sb"], "cartesian_positions_angstrom": [[2.05, 9.43, -15.876], [5.953, 9.43, -15.876], [5.995, 3.164, -15.743], [2.004, 3.164, -15.743], [6.046, 11.62, -14.544], [1.961, 11.619, -14.544], [0.001, 9.244, -14.289], [5.982, 5.145, -14.249], [2.025, 5.144, -14.248], [4.003, 9.308, -14.238], [4.002, 2.415, -14.16], [-0.0, 2.515, -14.116], [4.004, 11.932, -13.061], [8.006, 0.039, -13.001], [4.004, 4.543, -12.7], [0.0, 4.668, -12.667], [4.0, 7.1, -12.451], [8.001, 7.208, -12.374], [6.007, 0.017, -11.716], [2.007, 0.018, -11.717], [2.025, 4.146, -11.529], [5.984, 4.146, -11.529], [5.998, 7.944, -11.069], [2.0, 7.945, -11.072], [2.004, 2.017, -10.097], [6.002, 2.017, -10.097], [6.024, 10.217, -9.925], [1.984, 10.217, -9.926], [6.002, 5.838, -9.652], [2.002, 5.84, -9.654], [0.0, 2.012, -8.455], [4.002, 2.011, -8.451], [4.003, 10.05, -8.373], [0.002, 10.064, -8.341], [-0.0, 5.966, -8.172], [4.001, 5.971, -8.168], [0.003, 0.061, -7.057], [0.002, 3.921, -7.0], [0.004, 8.05, -7.017], [4.005, 12.056, -7.07], [4.004, 3.922, -6.998], [4.005, 8.054, -7.019], [6.003, 0.015, -5.733], [6.006, 3.971, -5.697], [6.006, 8.022, -5.71], [2.007, 12.021, -5.733], [2.003, 3.971, -5.697], [2.005, 8.022, -5.71], [6.003, 10.005, -4.164], [6.003, 2.001, -4.164], [6.003, 6.003, -4.164], [2.001, 10.005, -4.164], [2.001, 2.001, -4.164], [2.001, 6.003, -4.164], [8.004, 10.005, -2.616], [0.0, 2.001, -2.616], [0.0, 6.003, -2.616], [4.002, 10.005, -2.616], [4.002, 2.001, -2.616], [4.002, 6.003, -2.616], [0.0, 0.0, -1.308], [0.0, 4.002, -1.308], [0.0, 8.004, -1.308], [4.002, 12.006, -1.308], [4.002, 4.002, -1.308], [4.002, 8.004, -1.308], [6.003, 0.0, 0.0], [6.003, 4.002, 0.0], [6.003, 8.004, 0.0], [2.001, 12.006, 0.0], [2.001, 4.002, 0.0], [2.001, 8.004, 0.0], [6.003, 10.005, 1.549], [6.003, 2.001, 1.549], [6.003, 6.003, 1.549], [2.001, 10.005, 1.549], [2.001, 2.001, 1.549], [2.001, 6.003, 1.549], [8.004, 10.005, 3.098], [0.0, 2.001, 3.098], [0.0, 6.003, 3.098], [4.002, 10.005, 3.098], [4.002, 2.001, 3.098], [4.002, 6.003, 3.098], [0.0, 0.0, 4.406], [0.0, 4.002, 4.406], [0.0, 8.004, 4.406], [4.002, 12.006, 4.406], [4.002, 4.002, 4.406], [4.002, 8.004, 4.406], [6.003, -0.042, 5.732], [6.003, 4.041, 5.724], [6.004, 7.989, 5.705], [2.002, 11.993, 5.7], [2.001, 4.016, 5.696], [2.002, 7.988, 5.708], [1.999, 2.009, 7.212], [6.001, 2.007, 7.212], [2.001, 9.992, 7.249], [1.999, 5.996, 7.28], [6.002, 9.94, 7.303], [6.002, 6.043, 7.323], [3.999, 2.01, 8.738], [-0.001, 2.011, 8.738], [0.023, 9.896, 8.842], [3.978, 9.892, 8.845], [3.984, 6.065, 8.879], [0.014, 6.068, 8.88], [0.01, 11.966, 9.983], [3.987, 11.963, 9.984], [0.013, 4.01, 10.08], [3.982, 4.008, 10.081], [3.47, 7.981, 10.279], [0.526, 7.989, 10.279], [6.001, 0.216, 11.181], [1.999, 0.241, 11.2], [5.999, 3.794, 11.367], [1.997, 3.825, 11.4], [6.001, 8.044, 11.908], [1.999, 7.966, 12.131], [1.995, 1.994, 12.534], [5.998, 1.967, 12.531], [1.996, 5.676, 13.192], [5.998, 5.516, 13.266], [5.998, 11.721, 13.609], [1.996, 11.774, 13.635], [0.209, 8.793, 13.663], [3.791, 8.792, 13.662], [3.996, 2.668, 13.818], [-0.006, 2.668, 13.818], [3.986, 4.938, 14.823], [0.006, 4.939, 14.823], [3.997, 10.919, 14.947], [8.001, 10.92, 14.948], [4.004, 7.122, 16.045], [4.002, 1.121, 16.204], [7.994, 7.121, 16.046], [7.994, 1.122, 16.204], [1.997, 4.15, 16.285], [1.997, 10.117, 16.419], [5.998, 4.136, 16.331], [5.998, 10.114, 16.4], [1.997, 7.906, 17.532], [1.996, 1.95, 17.58], [6.0, 7.91, 17.518], [5.998, 1.944, 17.597], [1.998, 5.707, 18.72], [1.997, 11.759, 18.786], [6.0, 5.719, 18.733], [5.999, 11.74, 18.771], [3.995, 2.707, 19.038], [3.999, 8.75, 18.962], [8.004, 2.707, 19.037], [8.003, 8.75, 18.963], [3.996, 4.909, 20.179], [3.997, 10.957, 20.207], [8.005, 4.909, 20.179], [8.002, 10.957, 20.207], [3.998, 7.124, 21.313], [3.995, 1.14, 21.491], [8.004, 7.124, 21.313], [8.006, 1.14, 21.49], [1.998, 4.057, 21.619], [1.998, 10.159, 21.636], [6.001, 4.044, 21.591], [6.0, 10.18, 21.632], [1.999, 7.918, 22.743], [1.999, 1.929, 22.965], [6.001, 7.947, 22.727], [6.001, 1.933, 22.955], [2.0, 5.706, 23.929], [1.997, 11.684, 24.091], [6.0, 5.736, 23.855], [5.999, 11.696, 24.09], [4.003, 2.736, 24.485], [3.998, 8.739, 24.129], [8.001, 2.737, 24.485], [8.005, 8.739, 24.128]]}, "structure_relaxed_in_r2scan": {"lattice_angstrom": [[8.004, 0.0, 0.0], [0.0, 12.006, 0.0], [1.999, -4.357, 41.182]], "species": ["Ni", "Ni", "Ni", "Ni", "Sb", "Sb", "In", "Sb", "Sb", "Sb", "Sb", "Sb", "Ni", "Ni", "Ni", "Ni", "In", "Sb", "P", "P", "P", "P", "P", "P", "In", "In", "In", "In", "In", "In", "P", "P", "P", "P", "P", "P", "Ga", "Ga", "Ga", "Ga", "Ga", "Ga", "P", "P", "P", "P", "P", "P", "In", "In", "In", "In", "In", "In", "P", "P", "P", "P", "P", "P", "Ga", "Ga", "Ga", "Ga", "Ga", "Ga", "P", "P", "P", "P", "P", "P", "In", "In", "In", "In", "In", "In", "P", "P", "P", "P", "P", "P", "Ga", "Ga", "Ga", "Ga", "Ga", "Ga", "P", "P", "P", "P", "P", "P", "In", "In", "In", "In", "In", "In", "P", "P", "P", "P", "P", "P", "Ga", "Ga", "Ga", "Ga", "Ga", "Ga", "P", "P", "P", "P", "Sb", "Ni", "Ni", "Ni", "Sb", "Sb", "Sb", "Sb", "Sb", "Sb", "Sb", "Sb", "Ni", "Ni", "Ni", "Ni", "Sb", "Sb", "Sb", "Sb", "Sb", "Sb", "Sb", "Sb", "Ni", "Ni", "Ni", "Ni", "Sb", "Sb", "Sb", "Sb", "Sb", "Sb", "Sb", "Sb", "Ni", "Ni", "Ni", "Ni", "Sb", "Sb", "Sb", "Sb", "Sb", "Sb", "Sb", "Sb", "Ni", "Ni", "Ni", "Ni", "Sb", "Sb", "Sb", "Sb", "Sb", "Sb", "Sb", "Sb"], "cartesian_positions_angstrom": [[2.048, 9.438, -15.904], [5.957, 9.438, -15.904], [5.99, 3.18, -15.732], [2.016, 3.18, -15.732], [6.042, 11.598, -14.543], [1.966, 11.598, -14.544], [0.001, 9.269, -14.298], [5.965, 5.176, -14.225], [2.043, 5.176, -14.225], [4.003, 9.273, -14.295], [4.003, 2.413, -14.174], [0.001, 2.508, -14.131], [4.004, 11.955, -13.042], [8.006, 0.042, -12.983], [4.004, 4.475, -12.643], [0.002, 4.611, -12.638], [4.003, 7.085, -12.479], [8.005, 7.196, -12.419], [6.002, 0.039, -11.727], [2.008, 0.039, -11.727], [2.012, 4.12, -11.54], [5.996, 4.12, -11.54], [6.003, 7.95, -11.094], [2.003, 7.95, -11.094], [2.003, 2.014, -10.075], [6.004, 2.014, -10.075], [6.019, 10.229, -9.938], [1.988, 10.229, -9.938], [6.0, 5.848, -9.676], [2.006, 5.849, -9.676], [0.002, 1.999, -8.447], [4.004, 2.005, -8.447], [4.004, 10.051, -8.384], [0.002, 10.06, -8.359], [0.001, 5.957, -8.191], [4.003, 5.962, -8.184], [0.001, 0.042, -7.052], [0.001, 3.919, -7.0], [0.001, 8.045, -7.028], [4.003, 12.042, -7.065], [4.003, 3.921, -6.997], [4.003, 8.052, -7.027], [6.001, 0.012, -5.733], [6.005, 3.976, -5.701], [6.004, 8.021, -5.72], [2.005, 12.018, -5.733], [2.001, 3.976, -5.701], [2.002, 8.021, -5.72], [6.003, 10.005, -4.164], [6.003, 2.001, -4.164], [6.003, 6.003, -4.164], [2.001, 10.005, -4.164], [2.001, 2.001, -4.164], [2.001, 6.003, -4.164], [8.004, 10.005, -2.616], [0.0, 2.001, -2.616], [0.0, 6.003, -2.616], [4.002, 10.005, -2.616], [4.002, 2.001, -2.616], [4.002, 6.003, -2.616], [0.0, 0.0, -1.308], [0.0, 4.002, -1.308], [0.0, 8.004, -1.308], [4.002, 12.006, -1.308], [4.002, 4.002, -1.308], [4.002, 8.004, -1.308], [6.003, 0.0, 0.0], [6.003, 4.002, 0.0], [6.003, 8.004, 0.0], [2.001, 12.006, 0.0], [2.001, 4.002, 0.0], [2.001, 8.004, 0.0], [6.003, 10.005, 1.549], [6.003, 2.001, 1.549], [6.003, 6.003, 1.549], [2.001, 10.005, 1.549], [2.001, 2.001, 1.549], [2.001, 6.003, 1.549], [8.004, 10.005, 3.098], [0.0, 2.001, 3.098], [0.0, 6.003, 3.098], [4.002, 10.005, 3.098], [4.002, 2.001, 3.098], [4.002, 6.003, 3.098], [0.0, 0.0, 4.406], [0.0, 4.002, 4.406], [0.0, 8.004, 4.406], [4.002, 12.006, 4.406], [4.002, 4.002, 4.406], [4.002, 8.004, 4.406], [6.003, -0.045, 5.735], [6.003, 4.045, 5.725], [6.003, 7.994, 5.706], [2.001, 11.993, 5.707], [2.001, 4.019, 5.702], [2.001, 7.991, 5.711], [2.0, 2.008, 7.219], [6.002, 2.008, 7.209], [2.001, 9.991, 7.258], [2.0, 5.997, 7.282], [6.002, 9.938, 7.316], [6.003, 6.048, 7.321], [4.002, 2.009, 8.747], [-0.002, 2.009, 8.747], [0.026, 9.899, 8.856], [3.975, 9.899, 8.856], [3.988, 6.047, 8.877], [0.013, 6.048, 8.878], [0.013, 11.975, 10.001], [3.989, 11.974, 10.001], [0.017, 3.997, 10.088], [3.983, 3.996, 10.088], [3.472, 7.964, 10.277], [0.529, 7.966, 10.277], [6.003, 0.197, 11.215], [2.001, 0.228, 11.231], [6.002, 3.812, 11.384], [2.0, 3.858, 11.419], [6.002, 8.082, 11.993], [2.0, 7.975, 12.121], [2.0, 2.015, 12.562], [6.002, 1.979, 12.557], [2.0, 5.698, 13.232], [6.002, 5.52, 13.302], [6.002, 11.709, 13.629], [2.0, 11.774, 13.649], [0.223, 8.805, 13.656], [3.777, 8.805, 13.656], [4.005, 2.684, 13.885], [-0.005, 2.684, 13.885], [3.993, 4.942, 14.852], [0.006, 4.942, 14.852], [3.999, 10.92, 14.965], [8.004, 10.92, 14.965], [4.004, 7.126, 16.04], [4.012, 1.095, 16.237], [8.0, 7.127, 16.04], [7.99, 1.095, 16.237], [2.0, 4.144, 16.285], [2.0, 10.125, 16.437], [6.002, 4.139, 16.358], [6.002, 10.116, 16.423], [2.0, 7.918, 17.53], [2.0, 1.954, 17.583], [6.002, 7.916, 17.521], [6.001, 1.944, 17.614], [2.0, 5.737, 18.71], [2.0, 11.77, 18.778], [6.002, 5.742, 18.74], [6.002, 11.749, 18.773], [3.996, 2.73, 19.022], [4.002, 8.753, 18.958], [8.008, 2.73, 19.022], [8.002, 8.753, 18.958], [3.99, 4.912, 20.17], [3.997, 10.944, 20.208], [8.014, 4.912, 20.17], [8.007, 10.944, 20.208], [4.0, 7.114, 21.292], [3.99, 1.116, 21.444], [8.004, 7.113, 21.292], [8.013, 1.116, 21.443], [2.0, 4.049, 21.613], [2.0, 10.138, 21.637], [6.002, 4.041, 21.57], [6.002, 10.168, 21.631], [2.0, 7.908, 22.73], [2.0, 1.915, 22.913], [6.002, 7.943, 22.71], [6.002, 1.925, 22.892], [2.0, 5.714, 23.906], [2.0, 11.695, 24.083], [6.001, 5.739, 23.823], [6.002, 11.729, 24.082], [4.008, 2.748, 24.423], [3.999, 8.74, 24.123], [7.996, 2.749, 24.422], [8.005, 8.74, 24.123]]}}], "notes_on_the_results": {"notes": ["in 1 of its 2 cells the two crystals have mixed, so the interface isn't abrupt: the barrier there is that of the mixed layer found, and not of the contact's own crystal and face, and the interface energy includes the heat of that reaction, as far as this thin cell and short search let it go", "the search could add or remove atoms at the chemical potentials given, as if from a reservoir, and the interface energy includes what that gained; had the two crystals been their only source, with pure elements left over or the alloy's proportions shifted, the same cells would give 0.81 J/m², or less if those elements reacted in turn", "along (001) this ordered alloy is a stack of pure planes, and the search tried only three of each face's four endings, so which parent compound's layer meets the contact, and a surplus of up to a plane, may come from that limit or from only a slight preference"]}, "run_times": ["structure search with the learned potential PET-MAD, 3 runs (116 to 178 atoms): 596 to 686 s each on 16 vCPUs (AMD EPYC).", "r²SCAN relaxation in our DFT code, 2 runs (116 to 178 atoms): 75 to 317 s each on 16 vCPUs (AMD EPYC).", "r²SCAN single point in our DFT code (116 atoms): 555 s on 16 vCPUs (AMD EPYC).", "r²SCAN single point in our DFT code (178 atoms): 142 s on 60 vCPUs (AMD EPYC)."]}